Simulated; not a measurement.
{"series": "adsorption of a growth species, as the face changes (reaction: InCH₃(g) → InCH₃*; crystal: InN; cover: none)", "what_changes": "the face", "about": "These values are gathered from the members' own records, and the series may have further members that aren't given here. A pair of members is compared in the methods that have both. The methods disagree on it if two put it in opposite orders, each by more than any stated margin, and it's otherwise too close to tell if one is within that margin. Signs are counted likewise. A percentage is null where the mean size is within the margin. Agreement between methods doesn't show that they're right.", "quantities": [{"quantity": "the adsorption energy, in eV", "methods_and_checks": ["Plane-wave PAW DFT on slabs in the DFT code, with no zero-point terms. A learned potential proposed the structures, r²SCAN+rVV10 converged them, and any other method is a single point on those. This sort of step hasn't been checked against measurements. Where 17 of our saddles' energies from the gas were set against experiments, mostly for small molecules on silicon and metals, r²SCAN+rVV10 was off by 0.38 eV on average (70% of their mean size), and too low in 16. On the same structures the error was 0.30 eV (55%) in rev-vdW-DF2, 0.28 eV (51%) in RPBE. RPBE has no dispersion term, so can put a state that dispersion binds, as it does a large adsorbed molecule, far too high. The methods' agreement is therefore also counted without it."], "members": [{"member": "(000-1)-2×2 with metal adatoms", "note": "Its own record lists a doubt. It opens a bond of the surface's as it binds.", "r²SCAN+rVV10": -3.67, "HSE06-D3(BJ)": -3.8, "rev-vdW-DF2": -3.27, "RPBE": -2.69}, {"member": "(0001)-2×2 with metal adatoms", "note": "The program warned of one of its states in HSE06-D3(BJ).", "r²SCAN+rVV10": -2.63, "HSE06-D3(BJ)": -2.72, "rev-vdW-DF2": -2.38, "RPBE": -1.89}, {"member": "(10-10)", "r²SCAN+rVV10": -2.65, "HSE06-D3(BJ)": -2.67, "rev-vdW-DF2": -2.28, "RPBE": -1.74}, {"member": "(11-20)", "r²SCAN+rVV10": -2.5, "HSE06-D3(BJ)": -2.48, "rev-vdW-DF2": -2.07, "RPBE": -1.25, "ωB97M-V": -2.4}], "agreement": {"margin": 0.03, "all methods but RPBE": {"on_each_member's_sign": {"agree": 4, "disagree": 0}, "on_each_pair's_order": {"agree": 5, "disagree": 0, "too_close_to_tell": 1}}, "all methods": {"on_each_member's_sign": {"agree": 4, "disagree": 0}, "on_each_pair's_order": {"agree": 5, "disagree": 0, "too_close_to_tell": 1}}, "HSE06-D3(BJ) against r²SCAN+rVV10": {"on_each_member's_sign": {"agree": 4, "disagree": 0}, "on_each_pair's_order": {"agree": 5, "disagree": 0, "too_close_to_tell": 1}, "mean_difference": -0.055, "mean_absolute_difference_as_percent_of_the_mean_size": 2.3, "mean_absolute_difference_in_changes_between_members_as_percent_of_their_mean_size": 14.7}, "rev-vdW-DF2 against r²SCAN+rVV10": {"on_each_member's_sign": {"agree": 4, "disagree": 0}, "on_each_pair's_order": {"agree": 5, "disagree": 0, "too_close_to_tell": 1}, "mean_difference": 0.363, "mean_absolute_difference_as_percent_of_the_mean_size": 12.7, "mean_absolute_difference_in_changes_between_members_as_percent_of_their_mean_size": 16.1}, "RPBE against r²SCAN+rVV10": {"on_each_member's_sign": {"agree": 4, "disagree": 0}, "on_each_pair's_order": {"agree": 5, "disagree": 0, "too_close_to_tell": 1}, "mean_difference": 0.97, "mean_absolute_difference_as_percent_of_the_mean_size": 33.9, "mean_absolute_difference_in_changes_between_members_as_percent_of_their_mean_size": 45.3}}}]}